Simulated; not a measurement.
{"formula": "Cs2LiRhCl6", "space_group": "P-3m1", "property": "refractive index and optical absorption", "method": {"name": "r²SCAN+rVV10 by independent particles, moved to HSE06's gap, without excitons, local fields, phonons or spin–orbit coupling", "program": "dft", "known_error": "In our tests on 54 crystals with direct gaps over 1.2 eV, it missed the refractive index measured below the gap by 3% on average, while Abbe numbers were about a quarter too high, and absorption near the edge was often only half the measured."}, "notes": ["If this gap lies between the filled and the empty d levels of Rh, excitations within that shell can absorb light far below it.", "The onsets share the error of HSE06's gap. In our tests on 13 compounds of Ru, Rh or Os without moments, to which it gave under 2.3 eV, HSE06's gap was always wider than the measured one, by 0.35 eV on average.", "The remaining notes are on the crystal's structure and ground state.", "In our tests on compounds of Rh, Ir, Pd, Pt or Au with oxygen or a halogen, the gap in r²SCAN+rVV10 was typically 30 to 50% narrower than HSE06's, which may itself be too wide."], "structure": {"cell": {"a": 7.099, "c": 5.964}, "sites": [["Cs", "2d", "1/3", "2/3", 0.246], ["Li", "1a", 0, 0, 0], ["Rh", "1b", 0, 0, 0.5], ["Cl", "6i", 0.1561, 0.8439, 0.7301]], "relaxed_in": "r²SCAN+rVV10", "starting_structure": "a calculated one, made by putting other elements into a structure from the Materials Project or the Crystallography Open Database and relaxing it with the learned potential PET-OMat"}, "values": {"refractive_index_at_long_wavelengths": 1.84, "electronic_permittivity": 3.38, "refractive_index_at_589_nm": 1.88, "refractive_index_at_589_nm_by_polarisation": {"across c": 1.88, "along c": 1.89}, "birefringence_at_long_wavelengths": 0.007, "birefringence_at_589_nm": 0.008, "abbe_number": 26, "onset_of_direct_absorption_at_1_per_μm_eV": 3.63, "onset_above_band_gap_eV": 0.2, "onset_of_direct_absorption_at_10_per_μm_eV": 4.8, "direct_absorption_at_589_nm_per_μm": 0, "efficiency_of_an_ideal_solar_cell_0.5_μm_thick_by_direct_absorption_percent": 0.9}, "ground_state": {"method": "r²SCAN+rVV10", "program": "dft", "energy_above_hull_meV_per_atom": 0, "magnetic_order": "none"}, "notes_on_the_results": {"notes": ["Every transition is moved up by 1.36 eV, which makes the least direct gap 3.46 eV, as in HSE06. The band gap in HSE06 is 3.43 eV, and without phonons nothing is absorbed between the two.", "The transition across r²SCAN+rVV10's least direct gap, at M, is forbidden or nearly so: its Kane energy 2|p|²/m is under 0.01 eV. The first transition at that point whose mean Kane energy is 1 eV or more lies 2.98 eV higher.", "The polarisations' onsets lie close together: their spread, from where one reaches 1 per μm to where all do, is 0.02 eV.", "Up to 10 eV, the mean ε₂, smoothed by 0.1 eV, has peaks of 0.33 at 3.9 eV, 4.3 at 5.2 eV and 7.1 at 6.7 eV."]}, "run_times": {"this_property": ["HSE06 single point with band energies (10 atoms, 48 k-points, bands at 2 k-points): 19 s on 16 vCPUs (Intel Xeon).", "r²SCAN+rVV10 single point with independent-particle optics (10 atoms, 80 k-points, 93 bands, k·p interpolation between the k-points): 31 s on 4 vCPUs (Intel Xeon).", "r²SCAN+rVV10 single point with independent-particle optics (10 atoms, 80 k-points, 1 k-point for the optics, 24 empty bands): 21 s on 4 vCPUs (Intel Xeon).", "Together these used 8.5 vCPU-minutes."]}}